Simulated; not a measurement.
{"series": "recombinative desorption, as the strain changes (reaction: H* + H* → H₂(g); crystal: Si₀.₇₅Ge₀.₂₅; face: (001)-2×1; cover of the other sites: H; at the two atoms of one dimer (Si–H and Si–H))", "what_changes": "the strain", "about": "These values are gathered from the members' own records, and the series may have further members that aren't given here. A pair of members is compared in the methods that have both. The methods disagree on it if two put it in opposite orders, each by more than any stated margin, and it's otherwise too close to tell if one is within that margin. Signs are counted likewise. A percentage is null where the mean size is within the margin. Agreement between methods doesn't show that they're right.", "quantities": [{"quantity": "the barrier from the lowest earlier minimum on the surface to the saddle, in eV", "methods_and_checks": ["Plane-wave PAW DFT on slabs in the DFT code, with no zero-point terms. A learned potential proposed the structures, r²SCAN+rVV10 converged them, and any other method is a single point on those. This sort of step missed our check against measurements. Against 6 measured barriers to the desorption of H₂ from Si, Ge and diamond, and of HCl and HBr from Ge, with zero-point terms added and the lowest of our mechanisms for each, r²SCAN+rVV10 was off by 0.33 eV on average (15% of their mean size), and too high in 4. On the same structures the error was 0.34 eV (15%) in HSE06-D3(BJ), 0.43 eV (19%) in rev-vdW-DF2, 0.49 eV (21%) in RPBE. Of 8 differences over 0.3 eV between those cases, r²SCAN+rVV10 had the right sign in 8, and was off by 0.63 eV (39%) on average. Most of the references rest on desorption peaks with an assumed prefactor, and are uncertain by about 15%. The largest misses, on diamond, are each for one mechanism. RPBE has no dispersion term, so can put a state that dispersion binds, as it does a large adsorbed molecule, far too high. The methods' agreement is therefore also counted without it. A value “on a cluster” is a hybrid's on the slab, corrected to the named method on a cluster that is cut from it, and so isn't independent of that hybrid's."], "members": [{"member": "that of growth on Si", "r²SCAN+rVV10": 2.68, "CCSD(T) on a cluster": 2.93, "HSE06-D3(BJ)": 2.64, "rev-vdW-DF2": 2.5, "RPBE": 2.52, "ωB97M-V": 2.92}, {"member": "none", "r²SCAN+rVV10": 2.68, "CCSD(T) on a cluster": 2.92, "HSE06-D3(BJ)": 2.64, "rev-vdW-DF2": 2.5, "RPBE": 2.52, "ωB97M-V": 2.91}], "agreement": {"margin": 0.03, "all methods but CCSD(T) on a cluster and RPBE": {"on_each_member's_sign": {"agree": 2, "disagree": 0}, "on_each_pair's_order": {"agree": 0, "disagree": 0, "too_close_to_tell": 1}}, "all methods": {"on_each_member's_sign": {"agree": 2, "disagree": 0}, "on_each_pair's_order": {"agree": 0, "disagree": 0, "too_close_to_tell": 1}}, "HSE06-D3(BJ) against r²SCAN+rVV10": {"on_each_member's_sign": {"agree": 2, "disagree": 0}, "on_each_pair's_order": {"agree": 0, "disagree": 0, "too_close_to_tell": 1}, "mean_difference": -0.04, "mean_absolute_difference_as_percent_of_the_mean_size": 1.5, "mean_absolute_difference_in_changes_between_members_as_percent_of_their_mean_size": null}, "rev-vdW-DF2 against r²SCAN+rVV10": {"on_each_member's_sign": {"agree": 2, "disagree": 0}, "on_each_pair's_order": {"agree": 0, "disagree": 0, "too_close_to_tell": 1}, "mean_difference": -0.18, "mean_absolute_difference_as_percent_of_the_mean_size": 6.7, "mean_absolute_difference_in_changes_between_members_as_percent_of_their_mean_size": null}, "ωB97M-V against r²SCAN+rVV10": {"on_each_member's_sign": {"agree": 2, "disagree": 0}, "on_each_pair's_order": {"agree": 0, "disagree": 0, "too_close_to_tell": 1}, "mean_difference": 0.235, "mean_absolute_difference_as_percent_of_the_mean_size": 8.8, "mean_absolute_difference_in_changes_between_members_as_percent_of_their_mean_size": null}, "CCSD(T) on a cluster against r²SCAN+rVV10": {"on_each_member's_sign": {"agree": 2, "disagree": 0}, "on_each_pair's_order": {"agree": 0, "disagree": 0, "too_close_to_tell": 1}, "mean_difference": 0.245, "mean_absolute_difference_as_percent_of_the_mean_size": 9.1, "mean_absolute_difference_in_changes_between_members_as_percent_of_their_mean_size": null}, "RPBE against r²SCAN+rVV10": {"on_each_member's_sign": {"agree": 2, "disagree": 0}, "on_each_pair's_order": {"agree": 0, "disagree": 0, "too_close_to_tell": 1}, "mean_difference": -0.16, "mean_absolute_difference_as_percent_of_the_mean_size": 6.0, "mean_absolute_difference_in_changes_between_members_as_percent_of_their_mean_size": null}}}, {"quantity": "the largest rise on the whole way from the reactants to the products, any desorption included, in eV", "methods_and_checks": ["Plane-wave PAW DFT on slabs in the DFT code, with no zero-point terms. A learned potential proposed the structures, r²SCAN+rVV10 converged them, and any other method is a single point on those. This sort of step missed our check against measurements. Against 6 measured barriers to the desorption of H₂ from Si, Ge and diamond, and of HCl and HBr from Ge, with zero-point terms added and the lowest of our mechanisms for each, r²SCAN+rVV10 was off by 0.33 eV on average (15% of their mean size), and too high in 4. On the same structures the error was 0.34 eV (15%) in HSE06-D3(BJ), 0.43 eV (19%) in rev-vdW-DF2, 0.49 eV (21%) in RPBE. Of 8 differences over 0.3 eV between those cases, r²SCAN+rVV10 had the right sign in 8, and was off by 0.63 eV (39%) on average. Most of the references rest on desorption peaks with an assumed prefactor, and are uncertain by about 15%. The largest misses, on diamond, are each for one mechanism. RPBE has no dispersion term, so can put a state that dispersion binds, as it does a large adsorbed molecule, far too high. The methods' agreement is therefore also counted without it. A value “on a cluster” is a hybrid's on the slab, corrected to the named method on a cluster that is cut from it, and so isn't independent of that hybrid's."], "members": [{"member": "that of growth on Si", "r²SCAN+rVV10": 2.68, "CCSD(T) on a cluster": 2.93, "HSE06-D3(BJ)": 2.64, "rev-vdW-DF2": 2.5, "RPBE": 2.52, "ωB97M-V": 2.92}, {"member": "none", "r²SCAN+rVV10": 2.68, "CCSD(T) on a cluster": 2.92, "HSE06-D3(BJ)": 2.64, "rev-vdW-DF2": 2.5, "RPBE": 2.52, "ωB97M-V": 2.91}], "agreement": {"margin": 0.03, "all methods but CCSD(T) on a cluster and RPBE": {"on_each_member's_sign": {"agree": 2, "disagree": 0}, "on_each_pair's_order": {"agree": 0, "disagree": 0, "too_close_to_tell": 1}}, "all methods": {"on_each_member's_sign": {"agree": 2, "disagree": 0}, "on_each_pair's_order": {"agree": 0, "disagree": 0, "too_close_to_tell": 1}}, "HSE06-D3(BJ) against r²SCAN+rVV10": {"on_each_member's_sign": {"agree": 2, "disagree": 0}, "on_each_pair's_order": {"agree": 0, "disagree": 0, "too_close_to_tell": 1}, "mean_difference": -0.04, "mean_absolute_difference_as_percent_of_the_mean_size": 1.5, "mean_absolute_difference_in_changes_between_members_as_percent_of_their_mean_size": null}, "rev-vdW-DF2 against r²SCAN+rVV10": {"on_each_member's_sign": {"agree": 2, "disagree": 0}, "on_each_pair's_order": {"agree": 0, "disagree": 0, "too_close_to_tell": 1}, "mean_difference": -0.18, "mean_absolute_difference_as_percent_of_the_mean_size": 6.7, "mean_absolute_difference_in_changes_between_members_as_percent_of_their_mean_size": null}, "ωB97M-V against r²SCAN+rVV10": {"on_each_member's_sign": {"agree": 2, "disagree": 0}, "on_each_pair's_order": {"agree": 0, "disagree": 0, "too_close_to_tell": 1}, "mean_difference": 0.235, "mean_absolute_difference_as_percent_of_the_mean_size": 8.8, "mean_absolute_difference_in_changes_between_members_as_percent_of_their_mean_size": null}, "CCSD(T) on a cluster against r²SCAN+rVV10": {"on_each_member's_sign": {"agree": 2, "disagree": 0}, "on_each_pair's_order": {"agree": 0, "disagree": 0, "too_close_to_tell": 1}, "mean_difference": 0.245, "mean_absolute_difference_as_percent_of_the_mean_size": 9.1, "mean_absolute_difference_in_changes_between_members_as_percent_of_their_mean_size": null}, "RPBE against r²SCAN+rVV10": {"on_each_member's_sign": {"agree": 2, "disagree": 0}, "on_each_pair's_order": {"agree": 0, "disagree": 0, "too_close_to_tell": 1}, "mean_difference": -0.16, "mean_absolute_difference_as_percent_of_the_mean_size": 6.0, "mean_absolute_difference_in_changes_between_members_as_percent_of_their_mean_size": null}}}, {"quantity": "the reaction energy, in eV", "methods_and_checks": ["Plane-wave PAW DFT on slabs in the DFT code, with no zero-point terms. A learned potential proposed the structures, r²SCAN+rVV10 converged them, and any other method is a single point on those. This sort of step missed our check against measurements. Against 6 measured barriers to the desorption of H₂ from Si, Ge and diamond, and of HCl and HBr from Ge, with zero-point terms added and the lowest of our mechanisms for each, r²SCAN+rVV10 was off by 0.33 eV on average (15% of their mean size), and too high in 4. On the same structures the error was 0.34 eV (15%) in HSE06-D3(BJ), 0.43 eV (19%) in rev-vdW-DF2, 0.49 eV (21%) in RPBE. Of 8 differences over 0.3 eV between those cases, r²SCAN+rVV10 had the right sign in 8, and was off by 0.63 eV (39%) on average. Most of the references rest on desorption peaks with an assumed prefactor, and are uncertain by about 15%. The largest misses, on diamond, are each for one mechanism. RPBE has no dispersion term, so can put a state that dispersion binds, as it does a large adsorbed molecule, far too high. The methods' agreement is therefore also counted without it. A value “on a cluster” is a hybrid's on the slab, corrected to the named method on a cluster that is cut from it, and so isn't independent of that hybrid's."], "members": [{"member": "that of growth on Si", "r²SCAN+rVV10": 2.18, "CCSD(T) on a cluster": 2.23, "HSE06-D3(BJ)": 2.16, "rev-vdW-DF2": 1.91, "RPBE": 1.79, "ωB97M-V": 2.34}, {"member": "none", "r²SCAN+rVV10": 2.18, "CCSD(T) on a cluster": 2.23, "HSE06-D3(BJ)": 2.15, "rev-vdW-DF2": 1.91, "RPBE": 1.8, "ωB97M-V": 2.35}], "agreement": {"margin": 0.03, "all methods but CCSD(T) on a cluster and RPBE": {"on_each_member's_sign": {"agree": 2, "disagree": 0}, "on_each_pair's_order": {"agree": 0, "disagree": 0, "too_close_to_tell": 1}}, "all methods": {"on_each_member's_sign": {"agree": 2, "disagree": 0}, "on_each_pair's_order": {"agree": 0, "disagree": 0, "too_close_to_tell": 1}}, "HSE06-D3(BJ) against r²SCAN+rVV10": {"on_each_member's_sign": {"agree": 2, "disagree": 0}, "on_each_pair's_order": {"agree": 0, "disagree": 0, "too_close_to_tell": 1}, "mean_difference": -0.025, "mean_absolute_difference_as_percent_of_the_mean_size": 1.1, "mean_absolute_difference_in_changes_between_members_as_percent_of_their_mean_size": null}, "rev-vdW-DF2 against r²SCAN+rVV10": {"on_each_member's_sign": {"agree": 2, "disagree": 0}, "on_each_pair's_order": {"agree": 0, "disagree": 0, "too_close_to_tell": 1}, "mean_difference": -0.27, "mean_absolute_difference_as_percent_of_the_mean_size": 12.4, "mean_absolute_difference_in_changes_between_members_as_percent_of_their_mean_size": null}, "ωB97M-V against r²SCAN+rVV10": {"on_each_member's_sign": {"agree": 2, "disagree": 0}, "on_each_pair's_order": {"agree": 0, "disagree": 0, "too_close_to_tell": 1}, "mean_difference": 0.165, "mean_absolute_difference_as_percent_of_the_mean_size": 7.6, "mean_absolute_difference_in_changes_between_members_as_percent_of_their_mean_size": null}, "CCSD(T) on a cluster against r²SCAN+rVV10": {"on_each_member's_sign": {"agree": 2, "disagree": 0}, "on_each_pair's_order": {"agree": 0, "disagree": 0, "too_close_to_tell": 1}, "mean_difference": 0.05, "mean_absolute_difference_as_percent_of_the_mean_size": 2.3, "mean_absolute_difference_in_changes_between_members_as_percent_of_their_mean_size": null}, "RPBE against r²SCAN+rVV10": {"on_each_member's_sign": {"agree": 2, "disagree": 0}, "on_each_pair's_order": {"agree": 0, "disagree": 0, "too_close_to_tell": 1}, "mean_difference": -0.385, "mean_absolute_difference_as_percent_of_the_mean_size": 17.7, "mean_absolute_difference_in_changes_between_members_as_percent_of_their_mean_size": null}}}]}